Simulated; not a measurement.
{"series": "Loss of NMe2 from M(NMe2)(OH)2 as a radical, in the gas", "what_changes": "the central atom, M", "about": "These values are gathered from the members' own records, and the series may have further members that aren't given here. A pair of members is compared in the methods that have both. The methods disagree on it if two put it in opposite orders, each by more than any stated margin, and it's otherwise too close to tell if one is within that margin. Signs are counted likewise. A percentage is null where the mean size is within the margin. Agreement between methods doesn't show that they're right.", "quantities": [{"quantity": "the reaction's enthalpy at 298 K, in kJ/mol", "methods_and_checks": ["Single points, in Gaussian bases, on PBE0-D3(BJ) structures, with shared vibrational and spin–orbit terms. CCSD(T) is in a triple-zeta basis, with MP2's correction to quadruple zeta. A member may never have been made. The check that follows covers only the members that are marked as within it. On 36 measured main-group bond enthalpies (nearly all to H, halogens or alkyls, and none of them to Ga or In), ωB97M-V is off by a mean of 10 kJ/mol (3.1%), and passes the marks that were set beforehand."], "members": [{"member": "B(NMe2)(OH)2", "ωB97M-V": 491.0, "PBE0-D3(BJ)": 469.0, "r²SCAN-D4": 449.8, "ωB97M(2)": 492.1, "CCSD(T)": 488.6}, {"member": "Al(NMe2)(OH)2", "ωB97M-V": 391.4, "PBE0-D3(BJ)": 363.1, "r²SCAN-D4": 353.2, "ωB97M(2)": 387.9, "CCSD(T)": 390.7}, {"member": "Ga(NMe2)(OH)2", "ωB97M-V": 300.4, "PBE0-D3(BJ)": 287.6, "r²SCAN-D4": 273.1, "ωB97M(2)": 310.8, "CCSD(T)": 317.5}, {"member": "In(NMe2)(OH)2", "ωB97M-V": 222.8, "PBE0-D3(BJ)": 205.5, "r²SCAN-D4": 189.5, "ωB97M(2)": 230.2, "CCSD(T)": 231.4}], "agreement": {"margin": 4.0, "all methods": {"on_each_member's_sign": {"agree": 4, "disagree": 0}, "on_each_pair's_order": {"agree": 6, "disagree": 0}}, "PBE0-D3(BJ) against ωB97M-V": {"on_each_member's_sign": {"agree": 4, "disagree": 0}, "on_each_pair's_order": {"agree": 6, "disagree": 0}, "mean_difference": -20.1, "mean_absolute_difference_as_percent_of_the_mean_size": 5.7, "mean_absolute_difference_in_changes_between_members_as_percent_of_their_mean_size": 5.7}, "r²SCAN-D4 against ωB97M-V": {"on_each_member's_sign": {"agree": 4, "disagree": 0}, "on_each_pair's_order": {"agree": 6, "disagree": 0}, "mean_difference": -35.0, "mean_absolute_difference_as_percent_of_the_mean_size": 10.0, "mean_absolute_difference_in_changes_between_members_as_percent_of_their_mean_size": 5.2}, "ωB97M(2) against ωB97M-V": {"on_each_member's_sign": {"agree": 4, "disagree": 0}, "on_each_pair's_order": {"agree": 6, "disagree": 0}, "mean_difference": 3.85, "mean_absolute_difference_as_percent_of_the_mean_size": 1.6, "mean_absolute_difference_in_changes_between_members_as_percent_of_their_mean_size": 5.4}, "CCSD(T) against ωB97M-V": {"on_each_member's_sign": {"agree": 4, "disagree": 0}, "on_each_pair's_order": {"agree": 6, "disagree": 0}, "mean_difference": 5.65, "mean_absolute_difference_as_percent_of_the_mean_size": 2.0, "mean_absolute_difference_in_changes_between_members_as_percent_of_their_mean_size": 7.6}}}, {"quantity": "the length of the bond that breaks, in Å", "methods_and_checks": ["Relaxed in PBE0-D3(BJ), in the DFT code. On 33 measured gas-phase bond lengths, PBE0-D3(BJ) is off by a mean of 0.009 Å (0.5%), and passes the marks that were set beforehand."], "members": [{"member": "B(NMe2)(OH)2", "PBE0-D3(BJ)": 1.414}, {"member": "Al(NMe2)(OH)2", "PBE0-D3(BJ)": 1.763}, {"member": "Ga(NMe2)(OH)2", "PBE0-D3(BJ)": 1.795}, {"member": "In(NMe2)(OH)2", "PBE0-D3(BJ)": 1.988}]}]}